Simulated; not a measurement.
{"formula": "RhTe2", "space_group": "P-3m1", "property": "electric field gradients and quadrupole couplings", "method": {"name": "r²SCAN+rVV10", "program": "dft", "known_error": "In our tests on 74 crystals, 83 quadrupole couplings of various elements lay typically 10% from the measured ones, and within 25% four times in five, though small ones can be far off."}, "notes": ["The gradients are for atoms at rest. Vzz is the tensor's principal value of largest size.", "Spin–orbit coupling is left out, which can move the gradients at and beside Te. In our tests it moved some heavy elements' by next to nothing, and Bi's in Bi₂Se₃ by over half.", "The remaining notes are on the crystal's structure and ground state.", "A real form can lie above another if it is made at high pressure or temperature. DFT can also misrank two forms, as r²SCAN puts rutile above anatase, and hcp Co above bcc."], "caution": "Some of these results are doubtful; see the notes after them.", "structure": {"cell": {"a": 3.922, "c": 5.405}, "sites": [["Rh", "1a", 0, 0, 0], ["Te", "2d", "1/3", "2/3", 0.254]], "relaxed_in": "r²SCAN+rVV10", "starting_structure": "a calculated one from the Materials Project"}, "values": {"sites": {"Rh": {"Vzz_1e21_V_per_m2": 1.68, "asymmetry": 0.0, "Vzz_axis": "along c"}, "Te": {"Vzz_1e21_V_per_m2": 3.75, "asymmetry": 0.0}}}, "ground_state": {"method": "r²SCAN+rVV10", "program": "dft", "energy_above_hull_meV_per_atom": 38, "magnetic_order": "none"}, "notes_on_the_results": {"notes": ["By Löwdin's projections, Rh's d orbitals hold 8.38 electrons, and dxy + dx²−y² − (dxz + dyz)/2 − dz² is 0.00, with z along the axis of Vzz. These counts move charge from anions to cations, so they compare only between sites with like neighbours, and to about 0.03 electron. A positive imbalance makes Vzz more positive, but uneven p orbitals, which aren't counted, often outweigh it.", "At Te, a coarser mesh of k-points may change the gradient by up to a quarter, or by 0.04 × 10²¹ V/m² where it is small.", "The remaining notes are on the crystal's structure and ground state.", "The crystal lies 38 meV per atom above another structure of this formula, one built by analogy with a form of IrTe₂, in space group C2/m."]}, "run_times": {"this_property": ["r²SCAN+rVV10 single point with electric field gradients, 2 runs (3 atoms): 4 s (6,480 k-points) and 15 s (17,661 k-points) on 16 vCPUs (AMD EPYC).", "r²SCAN+rVV10 single point (3 atoms, 3,468 k-points): 14 s on 4 vCPUs (AMD EPYC).", "Together these used 6.0 vCPU-minutes."]}}